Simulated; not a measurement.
{"formula": "Pt2Si", "space_group": "P-62m", "property": "lattice thermal conductivity", "of": {"temperature_K": 300}, "method": {"name": "harmonic phonons by finite displacements in r²SCAN", "program": "Our DFT code for the forces and phonopy 4.13 for the interpolation, with our own scripts for the force constants and sums", "known_error": "In our tests of r²SCAN, 11 of 136 crystals with a measured structure had an imaginary mode, and in 7 crystals whose lowest mode was at 20i to 73i cm⁻¹, VASP's lay within 9 cm⁻¹ of it."}, "notes": ["The electrons are smeared by 0.15 eV, which weakens any anomaly that comes from the Fermi surface.", "In a metal an imaginary mode can depend on the functional: in our test on a compound without moments, one of about 70i cm⁻¹ in r²SCAN was a real 75 in PBEsol.", "The k-points can move a metal's low modes far: in our tests a denser mesh raised one by half in one metal, and made a large imaginary one real in another.", "The values leave out spin–orbit coupling.", "The remaining notes are on the crystal's structure and ground state.", "A real form can lie above another if it is made at high pressure or temperature. DFT can also misrank two forms, as r²SCAN puts rutile above anatase, and hcp Co above bcc."], "caution": "Some of these results are doubtful; see the notes after them.", "structure": {"cell": {"a": 6.473, "c": 3.612}, "sites": [["Pt", "3f", 0.3814, 0, 0], ["Pt", "3g", 0.7238, 0, 0.5], ["Si", "1a", 0, 0, 0], ["Si", "2d", "1/3", "2/3", 0.5]], "relaxed_in": "r²SCAN", "starting_structure": "a calculated one from the Materials Project"}, "values": {"conductivity_W_per_m_K": null}, "ground_state": {"method": "r²SCAN", "program": "our DFT code", "energy_above_hull_meV_per_atom": 122, "magnetic_order": "none"}, "notes_on_the_results": {"notes": ["No conductivity was calculated, since the Boltzmann equation needs every phonon to be real.", "The imaginary modes weren't calculated again with more k-points, although too few can make one where the bands are steep.", "There are imaginary modes at 2 of the 4 wavevectors that were calculated. The lowest calculated mode is 43i cm⁻¹ at Γ. It has 95% of its kinetic energy on Si, and moves the atoms mostly along c. Si moves furthest. So the crystal, as calculated, would distort at 0 K, unless zero-point motion prevents it. Heat can make such a structure stable, which harmonic phonons can't show.", "The remaining notes are on the crystal's structure and ground state.", "The crystal lies 122 meV per atom above another structure of this formula, a measured one (COD 1539010) in space group I4/mmm."]}, "run_times": {"this_property": ["Our DFT code, r²SCAN single point (9 atoms, 576 k-points): 22 s on 4 vCPUs (AMD EPYC).", "Our DFT code, r²SCAN single point, 28 runs: from 14 s (9 atoms, 576 k-points) to 45 s (18 atoms, 288 k-points) on 16 vCPUs (AMD EPYC), summing to 15 min.", "phonopy, phonon spectrum and thermal properties from given force constants (9 atoms): 1 s on 4 vCPUs (Intel Xeon).", "phonopy, phonon density of states from given force constants (9 atoms): 1 s on 4 vCPUs (Intel Xeon).", "Together these used 4.0 vCPU-hours."]}}